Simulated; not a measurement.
{"formula": "CsMnCr(CN)6", "space_group": "F-43m", "property": "magnetic ordering temperature, exchange couplings and magnons", "method": {"name": "r²SCAN linear response, with a classical Monte Carlo", "program": "The DFT code and UppASD 6.0.2", "known_error": "On insulators it came within a fifth of the measured ordering temperature for 10 of 16 in our first test, but within a quarter for only 3 of 11 in a second, where it gave 0.5 to 5 times the measured one."}, "notes": ["The spins are turned slightly, with all the electrons free to relax, and the energy is mapped on E = −Σ J e·e over pairs of unit vectors, so a positive J favours parallel spins.", "In a ferrimagnet the Curie–Weiss temperature describes only the susceptibility far above the transition, and says little about the transition itself.", "The magnons are from linear spin-wave theory without anisotropy.", "The response is on a k-mesh of 64 points, with 162 empty bands and a smearing of 0.05 eV.", "The Curie–Weiss temperature is much rougher than an ordering temperature, and can have the wrong sign where couplings compete.", "A coupling's neighbours are the number of such pairs that an atom of its first site has, on average.", "For Cr, Mn, Fe and Ni, r²SCAN's couplings are about 1.1 to 1.7 times too strong (judging by Alaei et al., arXiv:2504.15764). Classical spins order too low, which partly hides that in the temperature.", "The remaining notes are on the crystal's structure and ground state.", "r²SCAN can choose the wrong magnetic order, or give one to a crystal that really has none."], "caution": "Some of these results are doubtful; see the notes after them.", "structure": {"cell": {"a": 10.797}, "sites": [["Cs", "4a", 0, 0, 0], ["Mn", "4c", 0.25, 0.25, 0.25], ["Cr", "4d", 0.75, 0.75, 0.75], ["C", "24g", 0.5609, 0.25, 0.25], ["N", "24g", 0.0466, 0.25, 0.25]], "relaxed_in": "r²SCAN", "starting_structure": "a calculated one from the Materials Project"}, "values": {"curie_temperature_K": 111, "mean_field_temperature_K": 152, "curie_weiss_temperature_K": -135, "model_keeps_the_order": true, "magnon_bandwidth_meV": 27, "spin_wave_stiffness_meV_Å2": 377, "exchange_stiffness_pJ_per_m": 0.96, "mean_spins_with_what_they_induce_μB": {"Mn": 4.94, "Cr": 2.94}, "chief_couplings": [{"pair": "Mn–Cr", "distance_Å": 5.4, "neighbours": 6, "spins": "opposed", "J_meV": -6.56}, {"pair": "Mn–Mn", "distance_Å": 7.63, "neighbours": 12, "spins": "parallel", "J_meV": -0.02}, {"pair": "Cr–Cr", "distance_Å": 7.63, "neighbours": 12, "spins": "parallel", "J_meV": -0.02}]}, "measured": ["Measured: Curie temperature 90 K."], "ground_state": {"method": "r²SCAN", "program": "dft", "energy_above_hull_meV_per_atom": 244, "magnetic_order": "ferrimagnetic"}, "notes_on_the_results": {"notes": ["In this calculation it is an insulator.", "All of one atom's couplings add up to: Mn +39.2, Cr +39.4 meV. In such a sum each counts as positive where it favours this order. The model fades them out between 7 and 14 Å, and each sum is of the faded ones, though the chief couplings are given whole. In the model, parallel spins lie 39 meV per spin above this order, with the structure held.", "In the model this order is stable against every small turn, so no spiral, canting or other order lies lower.", "In our tests this response put near neighbours' couplings up to about 4 meV too far in favour of the order that it started from. With couplings as weak as these, that can decide whether the order is stable, and raise its temperature and its magnons' energies and speeds.", "With the same couplings, quantum spins that all had one S would have mean-field and Curie–Weiss temperatures (S + 1)/S times as large as these classical ones. But the model's moments differ in size, and if the real spins do too, no such factor holds.", "The remaining notes are on the crystal's structure and ground state.", "Without a U, the gap in r²SCAN of a compound with moments on an open d shell can be several times too narrow."]}, "run_times": {"this_property": ["r²SCAN single point (15 atoms, 4×4×4 k-mesh, spin-polarised, light settings): 11 s on 4 vCPUs (AMD EPYC).", "r²SCAN single point with exchange couplings (15 atoms, 4×4×4 k-mesh, spin-polarised): 64 s on 16 vCPUs (AMD EPYC).", "UppASD, classical Heisenberg Monte Carlo temperature scan with the model's ground state and spin waves (2 spins and 80 couplings per cell, supercells of some thousands of spins): 19 s on 16 vCPUs (AMD EPYC).", "Together these used 23 vCPU-minutes."]}}